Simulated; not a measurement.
{"formula": "MgInAlS4", "space_group": "I-4", "property": "dielectric response", "method": {"name": "r²SCAN perturbation theory, at 0 K", "program": "dft", "known_error": "In our tests against measurements, in r²SCAN, electronic permittivities of main-group and closed-shell compounds were typically 4% too high (65 crystals), and static ones under 20 were 4% off (85, mostly measured at room temperature)."}, "notes": ["The indices and the reflectance, at normal incidence, hold well below the gap and above the vibrations, and the polarisability is by Clausius and Mossotti's relation. A single permittivity is a mean over directions, and the single index and the reflectance follow from the mean electronic permittivity. The principal indices are listed lowest first, and the birefringence is their spread.", "Tensors have x along a and y in the plane of a and b, and a Born tensor is that of the atom at its site's listed position, with a row for each direction of the field.", "The listed frequencies are harmonic, at Γ and transverse, with each degenerate set given once. Stability away from Γ wasn't calculated.", "The static permittivity is for a cell that keeps its shape, so it leaves out any part from a piezoelectric strain.", "The remaining notes are on the crystal's structure and ground state.", "The gap in r²SCAN is typically 20 to 30% too narrow, by our tests."], "caution": "Some of these results are doubtful; see the notes after them.", "values": {"static_permittivity": 7.42, "electronic_permittivity": 4.47, "ionic_permittivity": 2.95, "refractive_index": 2.11, "principal_refractive_indices": [2.105, 2.105, 2.131], "birefringence": 0.025, "reflectance_below_the_gap": 0.128, "electronic_polarisability_Å3_per_formula_unit": 21.6, "static_permittivity_tensor": [[7.41, 0, 0], [0, 7.41, 0], [0, 0, 7.45]], "electronic_permittivity_tensor": [[4.43, 0, 0], [0, 4.43, 0], [0, 0, 4.54]], "born_charges_e": [{"site": "Mg", "mean": 2.02, "tensor": [[2.17, -0.2, 0], [0.2, 2.17, 0], [0, 0, 1.73]]}, {"site": "In", "mean": 2.8, "tensor": [[2.79, 0.35, 0], [-0.35, 2.79, 0], [0, 0, 2.83]]}, {"site": "Al", "mean": 2.47, "tensor": [[2.32, -0.53, 0], [0.53, 2.32, 0], [0, 0, 2.79]]}, {"site": "S", "mean": -1.82, "tensor": [[-1.94, -0.14, 0.49], [-0.32, -1.7, -0.36], [0.56, -0.37, -1.84]]}], "infrared_active_frequencies_cm-1": [102, 110, 158, 198, 291, 296, 336, 354, 405, 450], "permittivity_that_each_adds": [0.68, 0.12, 0.07, 0.18, 0.08, 0.33, 0.78, 0.02, 0.33, 0.37], "other_optical_frequencies_cm-1": [200, 295, 354], "highest_polar_longitudinal_frequency_cm-1": 486}, "structure": {"cell": {"a": 5.716, "c": 10.312}, "sites": [["Mg", "2a", 0, 0, 0], ["In", "2b", 0, 0, 0.5], ["Al", "2c", 0, 0.5, 0.25], ["S", "8g", 0.2371, 0.2599, 0.1368]], "relaxed_in": "r²SCAN", "starting_structure": "a calculated one, made by putting other elements into a structure from the Materials Project or the Crystallography Open Database and relaxing it with the learned potential PET-OMat"}, "ground_state": {"method": "r²SCAN", "program": "dft", "energy_above_hull_meV_per_atom": 15, "magnetic_order": "none"}, "notes_on_the_results": {"notes": ["The k-mesh may be coarse for the vibrations. It wasn't refined further, since a small error in their forces would change the static permittivity by under 4%.", "Of the 2.95 that the ions add to the mean permittivity, 0.78 comes from the vibration at 336 cm⁻¹ (kinetic energy 59% S and 37% Mg), 0.68 from that at 102 cm⁻¹ (62% S and 28% In) and 0.37 from that at 450 cm⁻¹ (63% Al and 37% S). The polar vibrations' mean frequency, weighted by what each adds and taken over inverse squares, is 174 cm⁻¹.", "The lowest optical vibration's kinetic energy is 62% S and 28% In, and the highest one's 63% Al and 37% S."]}, "run_times": {"this_property": ["r²SCAN DFPT Γ-point phonons, permittivity and Born charges with their ground state (7 atoms, 4×4×4 k-mesh, further k-points of its own for the field's response): 17 s on 16 vCPUs (AMD EPYC)."]}}